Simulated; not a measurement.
{"formula": "Ni14IrCu", "space_group": "Amm2", "property": "magnetic ground state among collinear orders", "method": {"name": "r²SCAN", "program": "dft", "known_error": "On metals of V to Ni other than oxides and halides in our tests, it told rightly whether a magnet has a net moment or is an antiferromagnet in 82 of 96, made strong magnets' net moments 14% too large on average, and gave moments to 13 of 22 that have no magnetic order. Its competing phases and elements may have used any of our builds. Put on one zero, their energies agreed within 0.13 meV per atom in nine of ten, but about one magnetic run in fifty ended in another state."}, "notes": ["The moments are spins alone, and a site's is that within a sphere whose radius is about 0.4 of its atom's shortest bond.", "A label such as Ni1 counts that element's sites, in the structure's order.", "The values with spin–orbit coupling rest on a further run, with no atom moved and the spins started along c. All the others leave it out.", "Moments that are too large can reverse the polarisation's sign, as they do in iron.", "In our tests r²SCAN made most magnetic metals' net moments too large, a few by over half. A weak moment can be several times too large, and even a large one may not be real."], "caution": "Some of these results are doubtful; see the notes after them.", "structure": {"cell": {"a": 8.13, "b": 4.977, "c": 8.619}, "sites": [["Ni", "2a", 0, 0, 0], ["Ni", "2a", 0, 0, 0.4997], ["Ni", "4c", 0.2471, 0, 0.166], ["Ni", "4c", 0.2473, 0, 0.6652], ["Ni", "4d", 0, 0.2492, 0.7491], ["Ni", "4e", 0.5, 0.2481, 0.5823], ["Ni", "8f", 0.2457, 0.2487, 0.417], ["Ir", "2b", 0.5, 0, 0.8328], ["Cu", "2b", 0.5, 0, 0.3326]], "relaxed_in": "r²SCAN", "starting_structure": "a calculated one from the Alexandria database"}, "values": {"magnetic_order": "ferromagnetic", "kind_of_order_is_decided_in_this_method": true, "net_moment_μB_per_formula_unit": 10.66, "magnetisation_T": 0.71, "site_moments_μB": {"Ni1": 0.82, "Ni2": 0.71, "Ni3": 0.88, "Ni4": 0.79, "Ni5": 0.81, "Ni6": 0.7, "Ni7": 0.77, "Ir": 0.59, "Cu": 0.05}, "spin_polarisation_at_fermi_level_percent": -72, "with_spin_orbit": {"sizes_of_spin_moments_μB": {"Ni": {"from": 0.71, "to": 0.88}, "Ir": 0.59}, "net_spin_moment_μB_per_formula_unit": 10.87}, "without_it_on_the_same_k_points": {"sizes_of_spin_moments_μB": {"Ni": {"from": 0.73, "to": 0.89}, "Ir": 0.63}, "net_spin_moment_μB_per_formula_unit": 11.06}, "list_of_orders": [{"order": "parallel spins", "energy_meV_per_magnetic_atom": 0}, {"order": "no moments", "energy_meV_per_magnetic_atom": 96}]}, "ground_state": {"method": "r²SCAN", "program": "dft", "energy_above_hull_meV_per_atom": 36}, "notes_on_the_results": {"notes": ["By their coarse meshes of k-points, the list's energies can be several meV off.", "The polarisation is averaged over about 0.1 eV, and is negative since it favours the minority spin.", "This is the lowest state found from 13 collinear starts. The list's distances and energies, per Ni or Ir atom, are from rougher runs with fewer k-points, on the structure relaxed from parallel spins. With the two compared states relaxed and with the full k-points, the best other state lies 93 meV per Ni or Ir atom higher."]}}